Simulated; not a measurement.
{"title": "H• breaking the Si–Si back bond of (*GeCl)(*Si)₂SiCl, on Si₀.₅Ge₀.₅(100)-(2×1), with one Cl on each dimer atom, at site 6", "sort": "a radical's attack on a back bond", "process": "chemical etching, by neutral molecules or atoms in a vacuum, with no ions, light or solvent", "equation": "(*GeCl)(*Si)₂SiCl + H(g) → Si55–H81–Si47, with the radical bridging the two atoms whose bond has parted", "notation": "A star marks an atom that is bound to the rest of the solid, a dot a dangling bond, and (g) one molecule or atom in the gas.", "surface": "Si₀.₅Ge₀.₅(100)-(2×1), with one Cl on each dimer atom.", "molecules": ["H, hydrogen atom"], "series": [{"series": "A radical breaks one of a surface atom's bonds (the surface: Si₀.₅Ge₀.₅(100)-(2×1), with one Cl on each dimer atom; the site: 6; the bond: to *Si (a back bond); the atom's end groups: Cl; the atom's bonds to the solid: 3; the atom that the radical attacks: the reacting one)", "what_changes": "the etchant", "here": "H"}, {"series": "A radical breaks one of a surface atom's bonds (the etchant: H; the surface: Si₀.₅Ge₀.₅(100)-(2×1), with one Cl on each dimer atom; the site: 6; the atom's end groups: Cl; the atom's bonds to the solid: 3; the atom that the radical attacks: the reacting one; the kind of bond: one to the solid)", "what_changes": "the bond", "here": "to *Si (a back bond)"}, {"series": "A radical breaks one of a surface atom's bonds (the etchant: H; the atom's end groups: Cl; the atom's bonds to the solid: 3; the atom that the radical attacks: the reacting one; the kind of bond: one to the solid)", "what_changes": "the surface and its site, and where an atom has unlike bonds the one that breaks", "here": "Si₀.₅Ge₀.₅(100)-(2×1), with one Cl on each dimer atom; site 6; (*GeCl)(*Si)₂SiCl; bond to *Si (a back bond)"}, {"series": "A radical breaks one of a surface atom's bonds (the etchant: H; the surface: Si₀.₅Ge₀.₅(100)-(2×1), with one Cl on each dimer atom; the site: 6; the atom's end groups at first: Cl; the atom that the radical attacks: the reacting one; the kind of bond: one to the solid; the earlier steps' gas: Cl₂)", "what_changes": "the number of earlier steps on that atom, and where an atom has unlike bonds the one that breaks", "here": "0, (*GeCl)(*Si)₂SiCl, bond to *Si (a back bond)"}, {"series": "A radical breaks one of a surface atom's bonds (the etchant: H; the surface: Si₀.₅Ge₀.₅(100)-(2×1), with one X on each dimer atom; the site: atom 55, (*GeX)(*Si)₂SiX; the bond: to *Si (a back bond); the atom's end groups: X; the atom's bonds to the solid: 3; the atom that the radical attacks: the reacting one)", "what_changes": "the halogen X", "here": "Cl"}], "method": {"slab": "The slab was cut from the bulk crystal, with 7 atomic layers and an H-capped back. The lowest 2 layers and their H are held. For this record DFT relaxed all but the 32 held atoms of the slab's 80 (Ge₂₈Si₂₈H₁₆Cl₈), in a periodic cell of 11.07 by 11.07 Å at 90° (1.22 nm²) that is 25 Å high.", "dft": "Plane-wave PAW DFT, with a cutoff of 510 eV (around which the plane waves fade out), a 2×2 mesh of k-points shifted from Γ by 0.5 and 0.5 of a step, Gaussian smearing of 0.01 eV and a dipole correction. Each gas is one molecule in a box, at the same cutoff. Structures were converged on r²SCAN+rVV10's own forces, to 0.03 eV/Å unless a doubt says otherwise, by our optimiser, in which a learned potential only chooses the next point. Each energy is then a single point with a search for lower electronic states, magnetic ones included. The values in HSE06-D3(BJ), rev-vdW-DF2, RPBE and ωB97M-V are such single points on r²SCAN+rVV10's structures, and not those methods' own minima or saddles. RPBE has no dispersion term, so can put a state that dispersion binds, as it does a large adsorbed molecule, far too high.", "search": "Paths were searched with the potential PET-MAD (PET-MAD-S 1.6, learned from r²SCAN without spin), with D3(BJ) added. From 2 choices of reacting atoms it relaxed 80 poses with the bonds half made, tried to climb from 6 of them to saddles, and drove the bonds from 26 other starts, and found 0 paths. One of the lowest paths was then tried in DFT. A path, or another reaction altogether, may exist. Beside those counts, a second search from 25 new starts, with another learned potential, offered DFT one further path. Paths that begin after some other reaction were refused. Products with no other broken bond were also sought from every side of the bond. In a further try DFT led the etchant to the bond along 5 open lines, which PET-MAD had helped to choose. On a line, one of the etchant's atoms was held near points 0.2 Å apart while the rest relaxed roughly, and was then let go. Saddles were sought freely from the humps of any line that ended as asked. Of 5 starts, none gave the step's new bonds with no other change, and 5 took the etchant to another atom or bond.", "zero_point_terms": "They are harmonic, from the vibrations of 9 atoms at and around the reacting bonds, with all the others held.", "warnings": "The optimiser's points go through the program's interface for dynamics, which can warn of a trajectory's energy whenever the search jumps to an unrelated structure. A real change of electronic state at a given structure shows against its single point, and is then listed as a doubt."}, "known_errors": ["For five abstractions of H from silanes and germane by H or Br atoms in the gas, whose measured activation energies are 0.03 to 0.22 eV, r²SCAN+rVV10 and HSE06-D3(BJ) gave no barrier, and CCSD(T) on r²SCAN+rVV10's paths was 67% too low, so all missed our mark. The highest step of one atom's removal didn't predict the measured activation energies of eight whole etches of Si and SiO₂, and missed our mark. Three of those, all by halogens or their atoms, had a stage for which no path to a stable product was found, and the other five were off by 0.8 eV on average (about 80%).", "In a random 44 steps with a whole barrier, a harder search from another seed moved that by a mean 0.04 eV (3%), and lowered no highest saddle by over 0.05 eV, but in two it found only a barrier 0.3 or 0.5 eV (5 or 48%) higher. Of eight with a partial or stray path, it lowered one by 1.05 eV (75% of those barriers' mean). Of 11 with no barrier, it gave a saddle in one. ", "Energies are electronic ones, extrapolated to no smearing, with no zero-point, thermal or entropy terms and no spin–orbit coupling. They hold for this slab and coverage, and the slab's size wasn't varied for this case.", "So the lack of a path doesn't show that this step is hard."], "doubts": ["Semilocal DFT spreads an unpaired electron too widely, which usually lowers a radical's barriers, and can remove them.", "The alloy is one random arrangement, with each layer half Ge and every dimer Si–Ge, whereas Ge gathers at a real face.", "Some of these results are doubtful; see the notes after them."], "reacting_bonds": {"mechanism_searched": "The radical binds to the reacting Si atom, and the bond parts. An attack on the bond's other atom is another step.", "where_the_product's_search_began": "directly", "bonds_to_form": ["Si55–H81"], "bonds_to_break": ["Si55–Si47"]}, "outcome": "No path for this step was found, so the barrier is unknown. The search ended thus: “It reacted in another way first.” The product is the lowest that a separate search with the potential found, relaxed by DFT. That was the first search's, and a lower one was then found.", "values": [{"quantity": "barrier", "definition": "No path was found.", "eV": null}, {"quantity": "adsorption energy", "definition": "The energy of the adsorbed complex less that of the reactants apart. It's negative where the gas binds, before it reacts. Only places near the reacting sites were searched.", "eV": {"r²SCAN+rVV10": -0.07, "HSE06-D3(BJ)": -0.02, "rev-vdW-DF2": -0.06, "RPBE": 0.1}, "agreement": "The slab's 3 methods with dispersion agree on the sign, and span 0.05 eV. RPBE, without dispersion, has the opposite sign to r²SCAN+rVV10.", "zero_point_term_to_add_eV": {"r²SCAN+rVV10": 0.03}}, {"quantity": "reaction energy", "definition": "The energy of the surface after the step less that of the reactants apart. It's negative where the step releases energy.", "eV": {"r²SCAN+rVV10": -0.66, "HSE06-D3(BJ)": -0.47, "rev-vdW-DF2": -0.78, "RPBE": -0.45}, "agreement": "The slab's 3 methods with dispersion agree on the sign, and span 0.31 eV, or 47% of r²SCAN+rVV10's value. RPBE, without dispersion, has the same sign as r²SCAN+rVV10.", "zero_point_term_to_add_eV": {"r²SCAN+rVV10": 0.17}}, {"quantity": "reaction energy to the lowest product found", "definition": "The step's energy, to the lowest product of a separate search over sites and conformers, which a learned potential proposed and DFT relaxed. No path to that product was calculated. This case's series take this value. Its route or site: directly. In it Si48 is bonded to Si35, Si40 and Ge56; Si55 is bonded to H81, Cl79, Si47 and Ge54; H81 is bonded to Si55. Unlike in the equation, its radical doesn't bridge the parted bond.", "eV": {"r²SCAN+rVV10": -0.97, "HSE06-D3(BJ)": -0.88, "rev-vdW-DF2": -1.07, "RPBE": -0.73}, "agreement": "The slab's 3 methods with dispersion agree on the sign, and span 0.19 eV, or 20% of r²SCAN+rVV10's value. RPBE, without dispersion, has the same sign as r²SCAN+rVV10."}], "states": {"about": "All of these are r²SCAN+rVV10's, unless a key names another method. An atom's number is its place in the cell, and a bonded neighbour is any atom within about 1.3 times the sum of the covalent radii, which at a saddle can be a mere contact. Energies count from the surface before the step, with any arriving gas far away. Stiff vibrations are the harmonic ones above 1300 cm⁻¹, of the atoms around the reacting bonds alone. Bader's charges are left out where their basins were doubtful, and on a slab with covalent bonds between like atoms, where their signs can mislead. Löwdin's are on another scale, and are too positive by the electrons that their orbitals miss, as their mean shows. Atoms' moments are Hirshfeld's. A slab's gap and edges are those of the whole thin slab at its k-points, surface states and underside included, so they aren't the material's own. Those points omit Γ, so they can overstate even the slab's gap, and serve only to compare states. The dipole is the whole cell's, and is positive where its positive end is on top.", "in_order": [{"state": "the surface before the step", "is": "a minimum", "lengths_Å": {"Si55–Si47": 2.35}, "bonded_neighbours_Å": {"Si47": "Si55 2.35, Ge38 2.38, Ge39 2.40, Ge50 2.40", "Si55": "Cl79 2.05, Si47 2.35, Si48 2.36, Ge54 2.47"}, "loewdin_charges_e": {"Si47": 0.07, "Si55": 0.4, "mean of all atoms": 0.04}, "gap_eV": {"r²SCAN+rVV10": 1.48, "HSE06-D3(BJ)": 1.89}, "band_edges_from_the_vacuum_eV": {"r²SCAN+rVV10": {"highest_filled": -6.31, "lowest_empty": -4.84}, "HSE06-D3(BJ)": {"highest_filled": -6.61, "lowest_empty": -4.72}}, "dipole_e_Å": -0.9}, {"state": "the arriving gas", "is": "an atom of H", "bonded_neighbours_Å": {"H81": "none"}, "loewdin_charges_e": {"H81": 0.0, "mean of all atoms": 0.0}, "moments_muB": {"molecule": 1.0, "H81": 1.0}}, {"state": "the adsorbed complex", "is": "a minimum off the path, the lowest that was found with the gas whole, which may lie at another site", "energy_eV": -0.07, "lengths_Å": {"H81–Cl80": 2.97, "H81–Cl75": 3.07}, "bonded_neighbours_Å": {"Cl75": "Si51 2.04", "Cl80": "Ge56 2.16", "H81": "none"}, "loewdin_charges_e": {"Cl75": -0.16, "Cl80": -0.21, "H81": -0.02, "mean of all atoms": 0.04}, "moments_muB": {"cell": 1.0, "H81": 0.89}, "gap_eV": {"r²SCAN+rVV10": 1.48, "HSE06-D3(BJ)": 1.89}, "dipole_e_Å": -0.92}, {"state": "the surface after the step", "is": "a minimum", "energy_eV": -0.66, "lengths_Å": {"Si55–H81": 1.68, "Si55–Si47": 3.21}, "stiff_vibrations_per_cm": [1647], "bonded_neighbours_Å": {"Si47": "H81 1.60, Ge50 2.36, Ge38 2.37, Ge39 2.37", "Si55": "H81 1.68, Cl79 2.03, Si48 2.30, Ge54 2.41", "H81": "Si47 1.60, Si55 1.68"}, "loewdin_charges_e": {"Si47": 0.21, "Si55": 0.49, "H81": -0.09, "mean of all atoms": 0.04}, "gap_eV": {"r²SCAN+rVV10": 0.0, "HSE06-D3(BJ)": 0.0}, "dipole_e_Å": -0.87, "other_bonds_since_the_reactants": "Si47–H81 formed"}]}, "structures": {"about": "Positions in Å of the reacting groups and the atoms that hold them, with the vacuum along +z. The minima and saddles are r²SCAN+rVV10's. The slab is periodic in its plane, so two bonded atoms may be printed a cell apart.", "the surface before the step": "Ge38 11.05 8.32 12.37; Ge39 8.34 11.06 12.61; Si47 9.77 9.63 13.89; Si48 12.50 12.36 13.82; Ge50 8.81 7.78 15.09; Ge54 13.31 8.88 15.09; Si55 11.55 10.61 15.08; Cl79 11.05 11.14 16.99", "the surface after the step": "Ge38 11.07 8.32 12.37; Ge39 8.28 11.08 12.56; Si47 9.53 9.47 13.77; Si48 12.59 12.42 13.82; Ge50 8.74 7.69 15.10; Ge54 13.46 8.82 15.11; Si55 12.03 10.76 15.31; Cl79 11.39 11.16 17.20; H81 10.53 10.27 14.73"}, "notes_on_the_results": {"doubts": ["In the surface after the step the total moment doesn't fit the number of electrons, since levels are partly filled over the k-points. That is no true spin state of one reacting site."]}, "run_times": ["search for the step's paths with the learned potential PET-MAD and D3(BJ), 2 runs (81 atoms): 1,666 to 2,257 s each on 16 vCPUs (AMD EPYC).", "starts for a second search with the learned potential PET-MAD and D3(BJ), 2 runs (81 atoms): 127 to 139 s each on 8 vCPUs (AMD EPYC).", "searches for saddles and their ends with a learned potential, and not DFT, 2 runs (81 atoms): 12 to 110 s each on one shared H100.", "single points on a second search's paths with the learned potential PET-MAD and D3(BJ), 2 runs (81 atoms): 23 to 28 s each on 4 vCPUs (AMD EPYC, Intel Xeon).", "r²SCAN+rVV10 relaxation, with the learned potential PET-MAD choosing the steps, 7 runs (80 to 81 atoms): 36 to 761 s each on 16 vCPUs (AMD EPYC, AMD EPYC 9755, Intel Xeon, Intel Xeon 6975P-C).", "r²SCAN+rVV10 single point, with a search for lower electronic states, 10 runs (80 to 81 atoms): 76 to 423 s each on 16 vCPUs (AMD EPYC, AMD EPYC 9755, Intel Xeon, Intel Xeon 6975P-C).", "r²SCAN+rVV10 relaxation of a molecule in the DFT code, with the learned potential PET-MAD choosing the steps (1 atoms): 36 s on 8 vCPUs (AMD EPYC).", "r²SCAN+rVV10 single point of a molecule in the DFT code, with a search for lower electronic states (1 atoms): 39 s on 8 vCPUs (AMD EPYC).", "r²SCAN+rVV10 search for saddles and their ends in the DFT code, with the learned potential PET-MAD choosing the steps, 2 runs (81 atoms): 706 to 16,311 s each on 16 vCPUs (AMD EPYC).", "search for the lowest product with the learned potential PET-MAD and D3(BJ) (81 atoms): 241 s on 16 vCPUs (AMD EPYC).", "rev-vdW-DF2 single point of a molecule in the DFT code, with a search for lower electronic states (1 atoms): 11 s on 8 vCPUs (AMD EPYC).", "RPBE single point of a molecule in the DFT code, with a search for lower electronic states (1 atoms): 8 s on 8 vCPUs (AMD EPYC).", "HSE06-D3(BJ) single point of a molecule in the DFT code, with a search for lower electronic states (1 atoms): 8 s on 8 vCPUs (AMD EPYC).", "rev-vdW-DF2 single point, with a search for lower electronic states, 4 runs (80 to 81 atoms): 104 to 234 s each on 16 vCPUs (Intel Xeon, Intel Xeon 6975P-C).", "RPBE single point, with a search for lower electronic states, 4 runs (80 to 81 atoms): 56 to 135 s each on 16 vCPUs (AMD EPYC, AMD EPYC 9755, Intel Xeon).", "HSE06-D3(BJ) single point, with a search for lower electronic states (80 atoms): 16 s on one H200.", "HSE06-D3(BJ) single point, with a search for lower electronic states, 3 runs (81 atoms): 19 to 21 s each on one H100.", "r²SCAN+rVV10 force constants by finite differences in the DFT code, 7 runs (80 to 81 atoms): 419 to 3,367 s each on 16 vCPUs (AMD EPYC, AMD EPYC 9755, Intel Xeon, Intel Xeon 6975P-C, Intel Xeon Platinum 8259CL).", "r²SCAN+rVV10 force constants by finite differences in the DFT code (1 atoms): 29 s on 8 vCPUs (AMD EPYC).", "ωB97M-V single point, with a search for lower electronic states (81 atoms): 43 s on one H100.", "rev-vdW-DF2 single points on 3 structures in the DFT code, with a search for lower electronic states (81 atoms): 438 s on 16 vCPUs (AMD EPYC 9755).", "RPBE single points on 3 structures in the DFT code, with a search for lower electronic states (81 atoms): 417 s on 16 vCPUs (AMD EPYC 9755).", "HSE06-D3(BJ) single points on 3 structures in the DFT code, with a search for lower electronic states (81 atoms): 58 s on one H100.", "single points of a molecule or a capped cluster in HSE06-D3(BJ), ωB97M-V, r²SCAN+rVV10, in a triple-zeta basis, in the DFT code, 5 runs (1 to 29 atoms): 4 to 83 s each on 8 vCPUs (AMD EPYC).", "CCSD(T) of a molecule or a capped cluster in a triple-zeta basis, with MP2 in a quadruple-zeta one, in the DFT code, 4 runs (28 to 29 atoms): 212 to 1,346 s each on 32 vCPUs (AMD EPYC).", "CCSD(T) of a molecule or a capped cluster in a triple-zeta basis, with MP2 in a quadruple-zeta one, in the DFT code (1 atoms): 3 s on 8 vCPUs (AMD EPYC).", "search for open lines to the bond with the learned potential PET-MAD and D3(BJ) (81 atoms): 163 s on 16 vCPUs (Intel Xeon).", "r²SCAN+rVV10 search for a direct attack in the DFT code, with the learned potential PET-MAD choosing the steps, 5 runs (81 atoms): 605 to 2,038 s each on 16 vCPUs (AMD EPYC, AMD EPYC 9755).", "search for an intact product with the learned potential PET-MAD and D3(BJ) (81 atoms): 213 s on 16 vCPUs (Intel Xeon)."]}